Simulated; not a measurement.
{"material": "amorphous SiO₂/largely crystalline HfO₂ with an oxide layer of 75% Li and 25% Mo", "family": "dipole layers between amorphous silica and largely crystalline hafnia", "design": {"dopant": "Mo", "codopant": "Li", "share": 75}, "added_cations_1e14_per_cm2": {"Li": 5.44, "Mo": 1.81}, "method": "Learned potentials made this structure. NEP89 quenched the two films, and PET-MAD relaxed them, and then, with every mass set to 25 u, melted the middle of the stack at 5000 K, held it at 3200 K for 4.5 ps, cooled it to 1400 K in 9 ps and then to 100 K, and relaxed it. r²SCAN at 500 eV (PAW, Γ point, dipole correction) then relaxed it for up to 12 steps, towards 0.12 eV/Å. Atoms tagged 0 stayed where the potentials put them, and those tagged 2 moved as one body. The undoped stacks' and crystalline oxides' values were calculated beforehand in the DFT code, with the same PAW files. A threshold shift is the vacuum step of a blank, which is the same stack with a layer of HfO₂, less this stack's.", "check_against_measurements": "This method missed its check: for six elements, differences between mean shifts were 0.32 V off, where 0.25 was allowed and predicting no change gives 0.44. That supports a large change's direction, and not its size. The other quantities are unchecked. No measured shift was compared for Li. No measured shift was compared for Mo.", "limits": "There is no silicon channel, gate metal or fixed charge, and the layer was put at the interface by hand. The potentials have no explicit long-range electrostatics. PET-MAD's energies favour large dipoles more than r²SCAN's do, so it probably exaggerates differences between layers. The slab's free faces can set its gap. The melt's height is fixed by an assumed volume for each oxide, which the added thickness mostly repeats.", "note": "This is one small glass. Its step scatters from glass to glass by 0.6 to 1.2 V, depending on the layer, so only the mean of many is a prediction. A state's shares are as the DFT code divides it among the atoms, and another division would give other shares.", "zero_of_the_shifts": "The blank only adds HfO₂ to HfO₂, which should shift nothing, yet its vacuum step lies 0.26 ± 0.05 V from that of the stack with no layer, for an unknown cause. So the zero of these shifts is unsure by about that much, and those from the blank were mostly more negative than the measured ones.", "threshold_shift_of_all_cells_V": {"mean": -0.818, "standard_error": 0.082, "cells": 128, "mean_from_the_stack_with_no_layer": -0.553}, "r2SCAN": {"vacuum_step_hafnia_less_silica_eV": -0.539, "slab_gap_eV": 2.67, "highest_filled_state_shares": {"O": 0.94, "Si": 0.0, "Hf": 0.05, "Li": 0.0, "Mo": 0.0}, "lowest_empty_state_shares": {"O": 0.38, "Si": 0.0, "Hf": 0.06, "Li": 0.0, "Mo": 0.56}, "threshold_shift_V": -0.436, "largest_force_left_eV_per_angstrom": 0.091, "dopants": {"Li": {"effective_coordination_number": 2.64, "oxygen_bond_angstrom": 1.933, "share_of_its_oxygens_on_Si": 0.4, "share_of_its_oxygens_on_Hf": 0.6}, "Mo": {"effective_coordination_number": 4.23, "oxygen_bond_angstrom": 1.795, "share_of_its_oxygens_on_Si": 0.0, "share_of_its_oxygens_on_Hf": 0.78}}, "Si_O_Si_bridges": 42, "oxygens_on_one_Si": 12, "O_O_bonds": 0}, "structure_from_the_learned_potentials": {"cell_angstrom": [10.5, 10.5, 28.0], "elements": "O O O O O O Si O Si Si Si O O O O O Si Si Si O O O O O O Si Si Si O O O Si O O O O Si O O O O Si O O O O Si Si O O Si Si O O Si O O O O O Si Si Si Si O O O Si O O O Si O O Hf O O Hf O Hf O O O Hf O Hf O O O O Hf O Hf Hf Hf Hf O O O O O O Hf O O O Hf O Hf O O O O Hf O O Hf Hf O O O Hf O O Hf O Hf O O O Hf Hf O O O Hf Hf O O O O Hf O O Li O O O O Mo Li Li O O Mo Li Li O O Li O", "tags": "10111001101101000101001001100010000101111001000010001111001111100101010121112212222122111221211121121122211112112222121221122112211122122111222111111111111111111", "positions_angstrom": [[7.71, 2.525, 9.645], [5.072, 6.774, 6.298], [4.37, 6.638, 10.412], [7.98, 4.304, 11.338], [10.464, 3.336, 11.857], [7.881, 7.636, 5.961], [1.552, 8.604, 6.303], [5.951, 8.764, 10.635], [4.44, 5.238, 9.534], [4.148, 9.952, 6.136], [7.563, 9.278, 10.724], [3.659, 3.961, 10.16], [2.979, 3.093, 6.205], [3.169, 9.857, 14.43], [3.766, 5.393, 8.028], [9.77, 1.144, 8.393], [4.413, 2.364, 6.437], [7.371, 0.019, 13.598], [8.202, 1.289, 8.796], [4.507, 8.108, 12.784], [1.189, 4.68, 7.787], [5.832, 3.13, 6.129], [1.511, 0.406, 11.983], [2.469, 7.542, 7.168], [9.342, 5.638, 5.24], [10.204, 7.369, 10.984], [4.605, 9.168, 14.068], [9.357, 4.074, 5.686], [6.7, 7.83, 8.152], [0.802, 9.751, 7.167], [0.67, 6.845, 9.738], [0.252, 5.694, 8.648], [4.373, 0.968, 5.588], [9.897, 6.681, 7.648], [2.63, 5.498, 5.705], [8.69, 8.051, 10.547], [3.447, 0.871, 8.59], [7.807, 10.112, 12.047], [0.786, 9.839, 9.716], [6.069, 4.788, 9.56], [9.867, 6.02, 11.821], [7.42, 2.819, 6.409], [1.883, 1.278, 8.407], [1.121, 5.662, 15.989], [0.444, 3.66, 5.598], [4.423, 2.023, 8.025], [1.805, 4.212, 6.33], [0.62, 0.262, 8.406], [9.223, 3.068, 17.345], [3.784, 10.035, 7.728], [9.432, 7.019, 6.107], [6.34, 7.835, 6.575], [5.734, 10.269, 13.66], [9.837, 4.7, 9.574], [4.468, 8.112, 11.168], [1.426, 3.413, 16.958], [8.34, 2.939, 5.0], [7.462, 1.465, 7.342], [3.114, 8.966, 10.777], [3.833, 1.126, 10.162], [4.061, 2.574, 10.978], [9.596, 4.519, 11.203], [2.03, 4.321, 15.654], [3.541, 6.37, 6.753], [8.438, 3.956, 7.084], [7.652, 10.353, 9.445], [2.795, 9.296, 5.431], [6.831, 3.6, 10.474], [5.598, 9.187, 6.011], [0.646, 8.396, 11.795], [0.24, 7.899, 5.564], [1.588, 9.576, 11.128], [7.801, 3.1, 20.981], [8.156, 9.443, 14.51], [2.355, 6.84, 18.845], [1.605, 3.635, 14.282], [7.8, 10.101, 20.982], [3.962, 1.346, 21.479], [7.725, 1.526, 13.958], [1.297, 6.595, 22.574], [7.844, 1.348, 22.939], [10.329, 6.597, 21.18], [10.328, 3.097, 21.182], [4.968, 4.628, 17.26], [2.592, 4.846, 22.95], [1.297, 3.095, 22.574], [6.203, 4.257, 15.554], [9.087, 4.735, 15.33], [6.076, 3.043, 18.21], [7.844, 4.848, 22.937], [6.551, 3.095, 22.568], [1.208, 8.346, 19.301], [9.214, 4.846, 21.466], [1.31, 2.231, 12.907], [4.746, 8.273, 17.317], [7.865, 9.984, 18.868], [0.151, 1.346, 22.994], [9.392, 6.75, 17.377], [3.573, 4.691, 15.758], [5.405, 1.345, 23.0], [6.669, 8.377, 18.174], [6.202, 0.669, 18.874], [1.297, 10.095, 22.574], [0.15, 4.847, 22.996], [2.551, 6.599, 20.992], [3.358, 1.38, 19.342], [7.947, 3.108, 18.846], [8.958, 4.86, 19.286], [1.543, 10.259, 15.532], [10.327, 10.096, 21.183], [8.934, 8.408, 19.446], [1.21, 5.103, 18.816], [5.075, 10.096, 21.187], [6.551, 6.595, 22.568], [2.592, 1.349, 22.951], [5.404, 8.345, 22.999], [2.392, 9.875, 18.8], [9.214, 1.346, 21.467], [3.843, 2.761, 17.33], [2.549, 3.1, 20.991], [7.802, 6.6, 20.981], [7.936, 6.711, 18.796], [0.37, 8.688, 15.362], [2.592, 8.348, 22.948], [3.964, 8.346, 21.477], [2.562, 8.36, 17.163], [10.26, 4.853, 17.309], [5.404, 4.846, 22.999], [7.843, 8.347, 22.936], [0.592, 1.146, 14.531], [2.468, 3.253, 18.818], [9.006, 8.514, 15.983], [0.15, 8.345, 22.996], [5.075, 3.096, 21.187], [4.116, 6.444, 17.617], [6.551, 10.095, 22.569], [9.215, 8.346, 21.466], [7.506, 7.089, 15.653], [1.298, 0.404, 17.434], [8.88, 1.329, 19.329], [5.076, 6.595, 21.185], [3.962, 4.845, 21.478], [2.549, 10.102, 20.992], [3.813, 4.606, 19.246], [1.694, 7.362, 15.77], [5.045, 8.34, 15.38], [5.673, 2.783, 11.258], [3.865, 8.38, 19.372], [5.826, 1.301, 16.137], [7.488, 5.438, 14.983], [10.031, 1.203, 17.639], [5.942, 9.402, 8.721], [3.197, 2.535, 12.301], [4.087, 10.28, 17.45], [5.051, 1.369, 17.653], [9.242, 2.055, 14.879], [6.236, 2.438, 14.583], [7.253, 5.654, 13.329], [6.677, 5.497, 17.953], [7.455, 6.537, 9.174], [8.882, 10.09, 17.161]]}, "structure_after_r2SCAN": {"cell_angstrom": [10.5, 10.5, 28.0], "elements": "O O O O O O Si O Si Si Si O O O O O Si Si Si O O O O O O Si Si Si O O O Si O O O O Si O O O O Si O O O O Si Si O O Si Si O O Si O O O O O Si Si Si Si O O O Si O O O Si O O Hf O O Hf O Hf O O O Hf O Hf O O O O Hf O Hf Hf Hf Hf O O O O O O Hf O O O Hf O Hf O O O O Hf O O Hf Hf O O O Hf O O Hf O Hf O O O Hf Hf O O O Hf Hf O O O O Hf O O Li O O O O Mo Li Li O O Mo Li Li O O Li O", "tags": "10111001101101000101001001100010000101111001000010001111001111100101010121112212222122111221211121121122211112112222121221122112211122122111222111111111111111111", "positions_angstrom": [[7.697, 2.517, 9.639], [5.072, 6.774, 6.298], [4.374, 6.625, 10.379], [7.981, 4.295, 11.317], [10.45, 3.293, 11.79], [7.881, 7.636, 5.961], [1.552, 8.604, 6.303], [5.952, 8.754, 10.602], [4.435, 5.218, 9.53], [4.148, 9.952, 6.136], [7.564, 9.276, 10.695], [3.657, 3.939, 10.152], [2.979, 3.093, 6.205], [3.136, 9.852, 14.327], [3.766, 5.393, 8.028], [9.77, 1.144, 8.393], [4.413, 2.364, 6.437], [7.337, 0.013, 13.534], [8.202, 1.289, 8.796], [4.478, 8.092, 12.728], [1.189, 4.68, 7.787], [5.832, 3.13, 6.129], [1.527, 0.39, 11.92], [2.469, 7.542, 7.168], [9.342, 5.638, 5.24], [10.202, 7.355, 10.974], [4.576, 9.172, 13.989], [9.357, 4.074, 5.686], [6.7, 7.83, 8.152], [0.802, 9.751, 7.167], [0.678, 6.838, 9.731], [0.252, 5.694, 8.648], [4.373, 0.968, 5.588], [9.897, 6.681, 7.648], [2.63, 5.498, 5.705], [8.69, 8.04, 10.537], [3.447, 0.871, 8.59], [7.806, 10.156, 11.982], [0.768, 9.814, 9.693], [6.061, 4.769, 9.549], [9.874, 6.0, 11.806], [7.42, 2.819, 6.409], [1.883, 1.278, 8.407], [1.044, 5.656, 15.891], [0.444, 3.66, 5.598], [4.423, 2.023, 8.025], [1.805, 4.212, 6.33], [0.62, 0.262, 8.406], [9.126, 3.053, 17.208], [3.784, 10.035, 7.728], [9.432, 7.019, 6.107], [6.34, 7.835, 6.575], [5.702, 10.267, 13.555], [9.833, 4.697, 9.554], [4.46, 8.101, 11.122], [1.348, 3.397, 16.835], [8.34, 2.939, 5.0], [7.462, 1.465, 7.342], [3.107, 8.945, 10.703], [3.851, 1.12, 10.154], [4.06, 2.56, 10.985], [9.594, 4.504, 11.18], [1.955, 4.322, 15.553], [3.541, 6.37, 6.753], [8.438, 3.956, 7.084], [7.655, 10.338, 9.405], [2.795, 9.296, 5.431], [6.823, 3.591, 10.474], [5.598, 9.187, 6.011], [0.65, 8.378, 11.781], [0.24, 7.899, 5.564], [1.588, 9.548, 11.094], [7.705, 3.077, 20.863], [8.098, 9.394, 14.403], [2.271, 6.811, 18.728], [1.524, 3.658, 14.172], [7.704, 10.078, 20.864], [3.866, 1.324, 21.36], [7.7, 1.508, 13.93], [1.201, 6.573, 22.455], [7.749, 1.326, 22.82], [10.233, 6.575, 21.061], [10.232, 3.074, 21.063], [4.883, 4.62, 17.153], [2.496, 4.823, 22.831], [1.201, 3.073, 22.456], [6.13, 4.227, 15.46], [9.009, 4.738, 15.188], [5.985, 3.032, 18.119], [7.748, 4.825, 22.818], [6.456, 3.072, 22.45], [1.124, 8.315, 19.164], [9.118, 4.824, 21.348], [1.293, 2.198, 12.862], [4.677, 8.264, 17.224], [7.78, 9.967, 18.753], [0.055, 1.323, 22.876], [9.315, 6.728, 17.266], [3.496, 4.693, 15.652], [5.309, 1.322, 22.881], [6.593, 8.364, 18.066], [6.115, 0.65, 18.796], [1.202, 10.072, 22.456], [0.054, 4.824, 22.877], [2.455, 6.576, 20.874], [3.312, 1.365, 19.226], [7.864, 3.083, 18.725], [8.868, 4.833, 19.16], [1.526, 10.197, 15.482], [10.231, 10.073, 21.065], [8.842, 8.388, 19.326], [1.123, 5.074, 18.7], [4.979, 10.073, 21.068], [6.455, 6.572, 22.449], [2.496, 1.326, 22.832], [5.308, 8.322, 22.881], [2.302, 9.855, 18.699], [9.119, 1.324, 21.348], [3.761, 2.751, 17.216], [2.454, 3.078, 20.873], [7.706, 6.577, 20.863], [7.858, 6.691, 18.684], [0.311, 8.669, 15.26], [2.496, 8.325, 22.83], [3.868, 8.323, 21.358], [2.477, 8.383, 17.014], [10.17, 4.835, 17.186], [5.308, 4.823, 22.881], [7.748, 8.324, 22.818], [0.597, 1.113, 14.475], [2.382, 3.233, 18.698], [8.95, 8.482, 15.884], [0.054, 8.322, 22.878], [4.98, 3.073, 21.068], [4.019, 6.442, 17.504], [6.456, 10.072, 22.45], [9.119, 8.323, 21.348], [7.419, 7.065, 15.56], [1.224, 0.411, 17.358], [8.805, 1.313, 19.203], [4.98, 6.572, 21.066], [3.866, 4.823, 21.36], [2.454, 10.079, 20.874], [3.719, 4.588, 19.129], [1.648, 7.335, 15.613], [5.016, 8.348, 15.298], [5.67, 2.78, 11.262], [3.77, 8.363, 19.252], [5.735, 1.256, 16.066], [7.395, 5.424, 14.874], [9.936, 1.178, 17.522], [5.948, 9.409, 8.713], [3.197, 2.512, 12.303], [4.006, 10.257, 17.351], [4.956, 1.351, 17.582], [9.235, 2.047, 14.831], [6.204, 2.412, 14.568], [7.116, 5.648, 13.223], [6.586, 5.501, 17.826], [7.361, 6.536, 9.248], [8.804, 10.058, 17.044]]}, "run_times": ["melt and quench of 2 cells with the learned potential PET-MAD, 64 runs (161 atoms): 2,026 to 5,312 s each on 4 vCPUs (AMD EPYC, Intel Xeon).", "r²SCAN relaxation, 128 runs (161 atoms): 101 to 1,311 s each on 16 vCPUs (AMD EPYC, Intel Xeon).", "HSE06 single point, 4 runs (161 atoms): 416 to 1,036 s each on 16 vCPUs (AMD EPYC, Intel Xeon)."]}